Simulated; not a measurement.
{"formula": "CsK3Mg2Sn2", "space_group": "Pm", "property": "relaxed structure and formation energy", "method": {"name": "r²SCAN", "program": "dft", "known_error": "On alloys and other crystals with few anions or none in our tests, it missed measured formation enthalpies by 0.05 eV per atom and volumes by 1.5% on average. Its competing phases and elements may have used any of our builds. Put on one zero, their energies agreed within 0.13 meV per atom in nine of ten, but about one magnetic run in fifty ended in another state."}, "notes": ["A learned potential took the relaxation's first steps, and DFT finished it. No distortion of lower symmetry was looked for, except any that an order of spins or orbitals brings, so the crystal may be unstable against one.", "The values with spin–orbit coupling rest on a further run, with no atom moved. All the others leave it out.", "The hull is built from a list of measured and predicted phases of these elements, in the same method. Most of those were relaxed by a learned potential and then loosely by DFT, which in a few left the potential's cell as it was.", "A label such as K1 counts that element's sites, in the structure's order.", "The formation energy is relative to bcc Cs, bcc K, hcp Mg and grey Sn.", "Our list of phases has no other structure of this formula, so none was compared."], "caution": "Some of these results are doubtful; see the notes after them.", "values": {"formation_energy_eV_per_atom": -0.236, "energy_above_hull_meV_per_atom": 12, "cohesive_energy_eV_per_atom": 1.88, "band_gap_eV": 0.39, "gap_is_direct": false, "least_direct_gap_eV": 0.64, "density_g_per_cm3": 2.68, "volume_Å3_per_atom": 41.57, "magnetic_order": "none", "formation_energy_with_spin_orbit_eV_per_atom": -0.238, "band_gap_with_spin_orbit_eV": 0.4, "least_direct_gap_with_spin_orbit_eV": 0.62, "dimensions_of_bonding": 3, "is_polar": true, "nearest_neighbours_Å": {"Mg–Sn": 2.78, "K–Sn": 3.76, "K–K": 3.85, "Cs–K": 3.86}, "neighbours": {"Cs": "6 K at 3.86 to 4.65 Å, 4 Sn (1 at 3.91, 2 at 4.02 and 1 at 4.05 Å) and 4 Mg (2 at 4.13 and 2 at 4.15 Å)", "K1": "4 Sn (1 at 3.76, 2 at 3.88 and 1 at 3.90 Å), 2 Cs at 3.86 and 4.65 Å, 4 K (2 at 4.09 and 2 at 4.24 Å) and 4 Mg (2 at 4.15 and 2 at 4.39 Å)", "K2": "4 K (1 at 3.85, 2 at 4.09 and 1 at 4.65 Å), 4 Sn (1 at 3.96 and 3 at 4.02 Å), 4 Mg (2 at 4.06 and 2 at 4.19 Å) and 2 Cs at 4.31 Å", "K3": "4 Sn (1 at 3.77, 2 at 3.85 and 1 at 3.93 Å), 4 K (1 at 3.85, 2 at 4.24 and 1 at 4.65 Å), 2 Cs at 4.09 Å and 4 Mg (2 at 4.11 and 2 at 4.40 Å)", "Mg": "2 Sn at 2.78 Å (179° apart), 2 Mg at 3.28 and 3.30 Å, 4 K at 4.06 to 4.19 Å and 2 Cs at 4.13 and 4.15 Å", "Sn1 and Sn2": "2 Mg at 2.78 Å (72 to 73° apart), 6 K at 3.76 to 4.02 Å and 2 Cs at 3.91 to 4.05 Å"}, "lowest_mixture_of_other_formulas": [{"formula": "K2MgSn", "space_group": "Cmcm", "share_of_atoms": 0.75, "formation_energy_eV_per_atom": -0.247, "structure_is_from": "OQMD"}, {"formula": "Cs2MgSn", "space_group": "Cmcm", "share_of_atoms": 0.25, "formation_energy_eV_per_atom": -0.251, "structure_is_from": "Alexandria"}], "energy_above_that_mixture_meV_per_atom": 12}, "structure": {"cell": {"a": 7.044, "b": 6.577, "c": 7.396, "beta": 103.95}, "sites": [["Cs", "1a", 0, 0, 0], ["K", "1a", 0.3484, 0, 0.6696], ["K", "1b", 0.086, 0.5, 0.3888], ["K", "1b", 0.7385, 0.5, 0.7181], ["Mg", "2c", 0.5481, 0.2507, 0.1969], ["Sn", "1a", 0.785, 0, 0.4605], ["Sn", "1b", 0.3062, 0.5, 0.9352]], "relaxed_in": "r²SCAN", "before_relaxation": {"source": "a calculated one from the Open Quantum Materials Database", "space_group": "Pm", "cell": {"a": 7.109, "b": 6.626, "c": 7.339, "beta": 103.67}, "sites": [["Cs", "1a", 0, 0, 0], ["K", "1a", 0.3506, 0, 0.6618], ["K", "1b", 0.0727, 0.5, 0.3857], ["K", "1b", 0.7231, 0.5, 0.7204], ["Mg", "2c", 0.5411, 0.2507, 0.1936], ["Sn", "1a", 0.7835, 0, 0.4578], ["Sn", "1b", 0.2914, 0.5, 0.934]]}}, "notes_on_the_results": {"notes": ["With a gap as narrow as this crystal's, r²SCAN can put the wrong valley lowest, as it does in Ge.", "No moments survive from a start with parallel spins.", "The band gap is indirect, from the zone-boundary point k = (0.5, 0, −0.5) to Γ. The least direct gap lies at Γ. Here k is in the reciprocal axes of the conventional cell.", "In r²SCAN, a gap as narrow as this crystal's is often half the real one, or less."]}, "run_times": {"relaxation_and_ground_state": ["The learned potential PET-MAD, first guess at the structure, which DFT may not use (8 atoms): 13 s on 4 vCPUs (AMD EPYC).", "r²SCAN single point, 4 runs (8 atoms): from 13 s (36 k-points, light settings) to 30 s (30 k-points, spin-polarised) on 4 vCPUs (Intel Xeon), summing to 85 s.", "r²SCAN relaxation, 2 runs (8 atoms): 7 s (120 k-points, 2 steps) and 45 s (60 k-points, 6 steps) on 16 vCPUs.", "r²SCAN single point with band energies (8 atoms, 72 k-points, bands at 107 k-points): 8 s on 16 vCPUs (AMD EPYC).", "r²SCAN single point with band energies (8 atoms, 72 k-points, bands at 10 k-points): 26 s on 4 vCPUs (Intel Xeon).", "r²SCAN+SOC single point with band energies (8 atoms, 36 k-points, bands at 13 k-points): 17 s on 16 vCPUs (Intel Xeon).", "Together these used 29 vCPU-minutes."]}}